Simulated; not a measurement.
{"formula": "Cu3FeS4", "space_group": "I-42m", "property": "relaxed structure and formation energy", "method": {"name": "r²SCAN", "program": "our DFT code", "known_error": "On magnetic metals in our tests, it missed measured formation enthalpies by 0.08 eV per atom and volumes by 2% on average. Its competing phases and elements may have used any of our builds. Put on one zero, their energies agreed within 0.13 meV per atom in nine of ten, but about one magnetic run in fifty ended in another state."}, "notes": ["A learned potential took the relaxation's first steps, and DFT finished it. No distortion of lower symmetry was looked for, except any that an order of spins or orbitals brings, so the crystal may be unstable against one.", "The hull is built from a list of measured and predicted phases of these elements, in the same method. Most of those were relaxed by a learned potential and then loosely by DFT, which in a few left the potential's cell as it was.", "In our tests the cohesive energies of 22 transition metals missed by 0.4 eV per atom on average, and a compound carries its elements' errors in proportion.", "The states at the Fermi level are averaged over about 0.1 eV.", "A label such as Cu1 counts that element's sites, in the structure's order.", "Our list of phases has no other structure of this formula, so none was compared.", "Without a U, r²SCAN can turn an insulating sulfide or selenide with moments into a metal, as r²SCAN did GaV₄S₈ in our tests, though most such metals had no gap in HSE06 either.", "r²SCAN can give a metal moments that are too large, or that the real one lacks, and can choose the wrong order."], "structure": {"cell": {"a": 5.216, "c": 10.363}, "sites": [["Cu", "2a", 0, 0, 0], ["Cu", "4d", 0, 0.5, 0.25], ["Fe", "2b", 0, 0, 0.5], ["S", "8i", 0.2477, 0.2477, 0.3758]], "relaxed_in": "r²SCAN", "before_relaxation": {"source": "a calculated one from the Materials Project", "space_group": "I-42m", "cell": {"a": 5.223, "c": 10.335}, "sites": [["Cu", "2a", 0, 0, 0], ["Cu", "4d", 0, 0.5, 0.25], ["Fe", "2b", 0, 0, 0.5], ["S", "8i", 0.2436, 0.2436, 0.3775]]}}, "values": {"formation_energy_eV_per_atom": -0.411, "energy_above_hull_meV_per_atom": 5, "cohesive_energy_eV_per_atom": 3.93, "band_gap_eV": 0.0, "states_at_fermi_level_per_eV_per_atom": 0.47, "unenhanced_sommerfeld_coefficient_mJ_per_K2_per_mol_of_atoms": 1.1, "density_g_per_cm3": 4.41, "volume_Å3_per_atom": 17.62, "magnetic_order": "ferromagnetic", "kind_of_order_is_decided_in_this_method": true, "net_moment_μB_per_formula_unit": 3.03, "dimensions_of_bonding": 3, "is_polar": false, "nearest_neighbours_Å": {"Fe–S": 2.23, "Cu–S": 2.26}, "neighbours": {"Cu1": "4 S at 2.26 Å [CuS₄ tetrahedron]", "Cu2": "4 S at 2.26 Å [CuS₄ tetrahedron]", "Fe": "4 S at 2.23 Å [FeS₄ tetrahedron]", "S": "1 Fe at 2.23 Å and 3 Cu at 2.26 Å"}, "shortest_distances_of_other_pairs_Å": {"Cu–Cu": 3.68, "Cu–Fe": 3.68}, "lowest_mixture_of_other_formulas": [{"formula": "CuFeS2", "space_group": "I-42d", "share_of_atoms": 0.5, "formation_energy_eV_per_atom": -0.539, "structure_is_from": "the Materials Project"}, {"formula": "CuS", "space_group": "R-3m", "share_of_atoms": 0.5, "formation_energy_eV_per_atom": -0.293, "structure_is_from": "our own calculations"}], "energy_above_that_mixture_meV_per_atom": 5}, "measured": ["Measured on Cu3FeS4 (idaite): density 4.2 g/cm³ (specific gravity)."], "repeats": [{"of": "relaxation and ground state", "report": ["VASP relaxed Cu₃FeS₄ again in r²SCAN, from our DFT code's structure but with its own starting spins, with VASP's own PAW files and energies of the elements. Our DFT code's values are in brackets.", "It has space group I-42m, with a = 5.208 Å (5.216 Å), c = 10.368 Å (10.363 Å), and no atom shifted by more than 0.002 Å within the cell.", "Formation energy: −0.419 eV per atom (−0.411).", "Volume: 17.58 Å³ per atom (17.62).", "Gap: 0.00 eV (0.00).", "Net moment: 3.01 μB per formula unit (3.03).", "Largest site moment: 3.27 μB (3.27).", "Magnetism: ferromagnetic, with a net moment of 3.01 μB per formula unit (μ₀M = 0.249 T). The moments within atomic spheres, whose radii are about 0.4 of each atom's shortest bond and so grow with it, are Cu1 −0.15, Cu2 −0.16, Fe 3.27 μB.", "This is the lowest state found from eight collinear starts. On the structure relaxed from parallel spins, rougher runs with fewer k-points give the states these energies in meV per Fe, by the share of Fe–Fe pairs that are opposed: parallel, 0; none at 5.24 Å and half at 6.32 Å, +69; all at 5.24 Å and half at 6.32 Å, +107; none at 5.24 Å and all at 6.32 Å, +112. With each relaxed and with the full k-points, the best other state of short period (all at 5.24 Å and half at 6.32 Å) lies 113 meV per Fe higher. An order that turns over less often, as with two layers up and two down, or unevenly, as with one spin in four, lies closer to parallel spins, at +69 meV per Fe in the rougher runs, but isn't counted as the best other state. The list leaves out further states, from +120 up.", "The Fe ions lie on a symmetry axis with their d level partly filled. Uniform strains that split it led to no clearly lower state, but no run started from a Jahn–Teller distortion that alternates from ion to ion. So r²SCAN could have missed a gap that needs such a distortion, or an order of the orbitals or charges."], "run_times": {"this_calculation": ["The learned potential PET-OMat, finite-difference Hessian to precondition DFT's relaxation, 4 runs: from 7 s to 12 s (both of those: 8 atoms) on 4 vCPUs, summing to 36 s."]}}], "notes_on_the_results": {"notes": ["Through its 4 S, each Cu shares corners with 8 Cu (Cu–S–Cu 109°) and 4 Fe. Through its 4 S, Fe shares corners with 12 Cu.", "The formation energy is relative to fcc Cu, ferromagnetic bcc Fe and orthorhombic S₈.", "The CuS in the mixture lies 8 meV per atom below a measured form, which is in space group P6_3/mmc (COD 9009723).", "The relaxed crystal is itself among the listed phases, one from the Materials Project, and the Materials Project or the COD lists a sample in its space group."]}, "run_times": {"relaxation_and_ground_state": ["Our DFT code, r²SCAN single point, 11 runs (8 atoms): from 10 s (75 k-points, spin-polarised) to 40 s (600 k-points, spin-polarised) on 4 vCPUs (AMD EPYC), summing to 3.9 min.", "Our DFT code, r²SCAN single point, 5 runs (spin-polarised): from 16 s (16 atoms, 196 k-points, light settings) to 42 s (32 atoms, 98 k-points, light settings) on 16 vCPUs (AMD EPYC), summing to 2.4 min.", "Our DFT code, r²SCAN relaxation, 4 runs (spin-polarised): from 16 s (8 atoms, 245 k-points, 5 steps) to 42 s (16 atoms, 300 k-points, 4 steps) on 16 vCPUs (AMD EPYC), summing to 1.7 min.", "Our DFT code, r²SCAN relaxation (8 atoms, 245 k-points, 6 steps): 18 s on 4 vCPUs (AMD EPYC).", "Our DFT code, r²SCAN single point with band energies (8 atoms, 600 k-points, bands at 153 k-points, spin-polarised): 24 s on 16 vCPUs (AMD EPYC).", "Our DFT code, r²SCAN single point with band energies, 2 runs (8 atoms, 600 k-points, spin-polarised): 28 s (bands at 11 k-points) and 34 s (bands at 15 k-points) on 4 vCPUs (AMD EPYC).", "Together these used 93 vCPU-minutes."]}}